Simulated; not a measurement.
{"formula": "C13H9BCl3N", "space_group": "P-1", "property": "relaxed structure and formation energy", "method": {"name": "r²SCAN+rVV10", "program": "dft", "known_error": "On molecular and organic crystals with hydrogen in our tests, none with a Hubbard U, it put 14 formation energies 0.1 eV per atom below their measured enthalpies, and made volumes 5% too small, on average. Its competing phases and elements may have used any of our builds. Put on one zero, their energies agreed within 0.13 meV per atom in nine of ten, but about one magnetic run in fifty ended in another state."}, "notes": ["The hull is built from a list of measured and predicted phases of these elements, in the same method. Most of those were relaxed by a learned potential and then loosely by DFT, which in a few left the potential's cell as it was.", "The formation energy leaves out zero-point energy, which matters with so much hydrogen.", "The cohesive energy is relative to free atoms, and not to free molecules.", "An organic compound can lie far above the hull and still keep, since its bonds change only over high barriers.", "The groups are judged by their atoms' distances, and leave out bonds to metals.", "A label such as C1 counts that element's sites, in the structure's order.", "The formation energy is relative to graphite, H₂ molecules, α-rhombohedral B, N₂ molecules and Cl₂ molecules.", "Our list of phases has no other structure of this formula, so none was compared."], "caution": "Some of these results are doubtful; see the notes after them.", "values": {"formation_energy_eV_per_atom": -0.179, "energy_above_hull_meV_per_atom": 174, "cohesive_energy_eV_per_atom": 5.23, "band_gap_eV": 1.93, "gap_is_direct": true, "least_direct_gap_eV": 1.93, "density_g_per_cm3": 1.64, "volume_Å3_per_atom": 11.1, "magnetic_order": "none", "covalent_groups_of_non_metals_per_formula_unit": {"C13H9BCl3N": 1}, "dimensions_of_bonding": 0, "is_polar": false, "nearest_neighbours_Å": {"C–H": 1.08, "C–C": 1.36, "C–N": 1.38, "B–N": 1.59, "B–Cl": 1.86}, "neighbours": {"C1, C2, C6, C7, C8, C9, C11, C12 and C13": "1 H at 1.08 to 1.09 Å and 2 C at 1.36 to 1.42 Å (C–C–C 119 to 122°)", "C3 and C5": "3 C at 1.39 to 1.43 Å", "C4 and C10": "1 N at 1.38 Å and 2 C at 1.41 to 1.43 Å", "H1, H2, H3, H4, H5, H6, H7, H8 and H9": "1 C at 1.08 to 1.09 Å", "B": "1 N at 1.59 Å and 3 Cl (2 at 1.86 and 1 at 1.87 Å)", "N": "2 C at 1.38 Å (119° apart) and 1 B at 1.59 Å", "Cl1, Cl2 and Cl3": "1 B at 1.86 to 1.87 Å"}, "lowest_mixture_of_other_formulas": [{"formula": "C", "share_of_atoms": 0.426}, {"formula": "BNH3Cl3", "space_group": "Pbca", "share_of_atoms": 0.296, "formation_energy_eV_per_atom": -0.949, "structure_is_by_analogy": true}, {"formula": "CH4", "space_group": "I-43m", "share_of_atoms": 0.278, "formation_energy_eV_per_atom": -0.258, "structure_is_from": "the Materials Project"}], "energy_above_that_mixture_meV_per_atom": 174}, "structure": {"cell": {"a": 8.734, "b": 9.222, "c": 9.374, "alpha": 84.09, "beta": 63.9, "gamma": 62.96}, "sites": [["C", "2i", 0.0055, 0.1962, 0.003], ["C", "2i", 0.0063, 0.2488, 0.3883], ["C", "2i", 0.0344, 0.8097, 0.8364], ["C", "2i", 0.0674, 0.234, 0.2217], ["C", "2i", 0.1276, 0.2595, 0.9042], ["C", "2i", 0.1358, 0.792, 0.5113], ["C", "2i", 0.1537, 0.2838, 0.7447], ["C", "2i", 0.1774, 0.8541, 0.7298], ["C", "2i", 0.2249, 0.8487, 0.5701], ["C", "2i", 0.2257, 0.3035, 0.9666], ["C", "2i", 0.2624, 0.3583, 0.6534], ["C", "2i", 0.3284, 0.388, 0.8727], ["C", "2i", 0.3437, 0.4153, 0.7213], ["H", "2i", 0.0657, 0.2984, 0.4376], ["H", "2i", 0.0682, 0.8403, 0.0425], ["H", "2i", 0.0822, 0.2441, 0.6996], ["H", "2i", 0.1835, 0.7773, 0.3831], ["H", "2i", 0.2519, 0.887, 0.7774], ["H", "2i", 0.2829, 0.3774, 0.5317], ["H", "2i", 0.3345, 0.8817, 0.4881], ["H", "2i", 0.3893, 0.437, 0.921], ["H", "2i", 0.4189, 0.4848, 0.6536], ["B", "2i", 0.382, 0.2463, 0.1554], ["N", "2i", 0.2143, 0.2673, 0.1162], ["Cl", "2i", 0.3256, 0.4509, 0.2348], ["Cl", "2i", 0.3829, 0.842, 0.0277], ["Cl", "2i", 0.4195, 0.096, 0.2997]], "relaxed_in": "r²SCAN+rVV10", "before_relaxation": {"source": "a measured one from the Crystallography Open Database", "space_group": "P-1", "cell": {"a": 8.797, "b": 9.449, "c": 9.468, "alpha": 84.86, "beta": 62.51, "gamma": 63.77}, "sites": [["C", "2i", 0.0055, 0.1978, 0.0135], ["C", "2i", 0.0114, 0.2448, 0.3944], ["C", "2i", 0.0314, 0.8113, 0.8278], ["C", "2i", 0.0715, 0.2313, 0.2274], ["C", "2i", 0.1259, 0.2617, 0.9137], ["C", "2i", 0.1306, 0.7953, 0.5034], ["C", "2i", 0.1476, 0.2914, 0.7566], ["C", "2i", 0.1745, 0.8564, 0.7175], ["C", "2i", 0.2202, 0.8515, 0.5601], ["C", "2i", 0.2267, 0.3035, 0.9721], ["C", "2i", 0.2534, 0.3659, 0.666], ["C", "2i", 0.3281, 0.3886, 0.8781], ["C", "2i", 0.3385, 0.4194, 0.7305], ["H", "2i", 0.056, 0.286, 0.433], ["H", "2i", 0.058, 0.833, 0.023], ["H", "2i", 0.084, 0.258, 0.728], ["H", "2i", 0.164, 0.781, 0.396], ["H", "2i", 0.237, 0.887, 0.756], ["H", "2i", 0.262, 0.388, 0.563], ["H", "2i", 0.316, 0.876, 0.489], ["H", "2i", 0.376, 0.433, 0.923], ["H", "2i", 0.396, 0.482, 0.675], ["B", "2i", 0.3878, 0.2462, 0.1535], ["N", "2i", 0.2179, 0.2657, 0.1191], ["Cl", "2i", 0.3278, 0.4431, 0.2405], ["Cl", "2i", 0.3786, 0.8345, 0.0347], ["Cl", "2i", 0.4272, 0.0968, 0.2898]]}}, "measured": ["Measured at 100 K: a = 8.797 Å, b = 9.449 Å, c = 9.468 Å, α = 84.86°, β = 62.51° and γ = 63.77° (Clark and Ingleson, Organometallics, 2013; COD 4081765). The relaxed volume is 3.3% smaller. In the measured cell, the relaxed fractional coordinates put every atom but H within 0.13 Å of its measured place, and every H within 0.32 Å. A measured place of H is often rough, above all where it was found with X-rays, which hardly see H and put it too near the atom that it is bonded to."], "notes_on_the_results": {"notes": ["DFT reaches this structure both by itself and after a learned potential has taken the relaxation's first steps. No distortion of lower symmetry was looked for, except any that an order of spins or orbitals brings, so the crystal may be unstable against one.", "The strongest bonds, judged by their lengths, form separate C₁₃H₉BNCl₃ groups, and the shortest contact between those is H–H at 2.51 Å. Between atoms other than H it is C–C at 3.32 Å.", "No moments survive from a start with parallel spins.", "The band gap is direct, at the zone-boundary point k = (0, 0, 0.5). Here k is in the reciprocal axes of the conventional cell.", "In our tests on crystals of molecules, so narrow a gap in r²SCAN+rVV10 was typically 25 to 40% narrower than HSE06's, which may itself be too narrow."]}, "run_times": {"relaxation_and_ground_state": ["The learned potential PET-MAD, first guess at the structure, which DFT may not use (54 atoms): 48 s on 4 vCPUs (AMD EPYC).", "r²SCAN+rVV10 single point, 2 runs (54 atoms, 3×3×3 k-mesh, spin-polarised): 17 to 19 s each on 16 vCPUs (AMD EPYC).", "r²SCAN+rVV10 relaxation, 5 runs (54 atoms): from 17 s (3×3×3 k-mesh, 2 steps) to 44 s (3×3×3 k-mesh, 13 steps) on 16 vCPUs (AMD EPYC), summing to 2.5 min.", "r²SCAN+rVV10 single point with band energies, 2 runs (54 atoms, 3×3×3 k-mesh): 10 s (bands at 15 k-points) and 21 s (bands at 106 k-points) on 16 vCPUs (AMD EPYC).", "Together these used 61 vCPU-minutes."]}}